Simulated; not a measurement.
{"formula": "MgZr2Ti", "space_group": "P4/mmm", "property": "surface energy and work function", "of": {"face": "(1 0 0)", "terminations": ["2 Zr, with MgTi at 1.52 Å beneath it as cut", "MgTi, with 2 Zr at 1.52 Å beneath it as cut"]}, "method": {"name": "r²SCAN on a slab", "program": "dft", "known_error": "In our r²SCAN tests, work functions were 0.2 eV too low on average and up to 0.7 (37 faces of 16 crystals), and five elements' mean surface energies within 21% of measurement; compounds' are untested."}, "notes": ["The surface stress is rough: in our test on one face of a metal, it went from 0.8 to 1.9 N/m with the mesh and the thickness.", "The slab's two sides differ, so its energy and stress are their means, and any pair of numbers is in the order of the terminations.", "The slab is bare and stoichiometric. A learned potential (PET-OMat) chose its cut and starting positions, from which r²SCAN relaxed it, with its middle held. A reconstruction may have been missed, and no other thickness was tried."], "structure": {"cell": {"a": 3.036, "c": 9.397}, "sites": [["Mg", "1a", 0, 0, 0], ["Zr", "2h", 0.5, 0.5, 0.2764], ["Ti", "1b", 0, 0, 0.5]], "relaxed_in": "r²SCAN", "starting_structure": "a calculated one from the Alexandria database", "slab": {"atoms": 20, "thickness_A": 15.2, "surface_cell": {"a": 3.04, "b": 9.4, "gamma": 90.0}}}, "values": {"mean_surface_energy_J_per_m2": 1.74, "work_function_eV": [3.31, 3.56], "mean_tensile_surface_stress_averaged_over_directions_N_per_m": 1.7, "outer_atoms_move_out_from_slab_middle_A": [{"Zr": -0.05}, {"Mg": -0.04, "Ti": -0.16}]}, "ground_state": {"method": "r²SCAN", "program": "dft", "energy_above_hull_meV_per_atom": 18, "magnetic_order": "none"}, "notes_on_the_results": {"notes": ["The cut breaks 14.0 Mg–Zr (3.37 Å), 14.0 Zr–Ti (3.00 Å), 7.0 Zr–Zr (3.04 Å), 3.5 Mg–Mg (3.04 Å) and 3.5 Ti–Ti (3.04 Å) bonds per nm², for the two new faces together.", "Another cut of this face gives 1.73 J/m²."]}, "run_times": {"this_property": ["The learned potential PET-OMat, first guess at the structure, which DFT may not use (4 atoms): 8 s on 4 vCPUs (AMD EPYC).", "The learned potential PET-OMat, screening and relaxations of candidate slabs, 3 runs (at most 112 atoms): from 32 s (1 face) to 2.7 min (14 faces) on 16 vCPUs (AMD EPYC), summing to 3.9 min.", "r²SCAN relaxation in a fixed cell (8 atoms, 144 k-points, cell with vacuum, 4 steps): 18 s on 4 vCPUs (Intel Xeon).", "r²SCAN relaxation in a fixed cell, 4 runs (cell with vacuum): from 41 s (20 atoms, 48 k-points, 5 steps) to 76 s (40 atoms, 24 k-points, 6 steps) on 16 vCPUs (AMD EPYC), summing to 3.5 min.", "r²SCAN single point, 6 runs: from 12 s (4 atoms, 2,268 k-points) to 72 s (8 atoms, 1,242 k-points) on 4 vCPUs (Intel Xeon), summing to 3.5 min.", "r²SCAN single point, 4 runs (cell with vacuum): from 36 s (20 atoms, 108 k-points) to 70 s (40 atoms, 54 k-points) on 16 vCPUs (AMD EPYC), summing to 3.4 min.", "Together these used 3.1 vCPU-hours.", "These runs were for 5 cuts of its faces together."]}}